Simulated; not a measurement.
{"formula": "Ni15O16", "space_group": "R-3m", "property": "effective masses", "method": {"name": "r²SCAN+U without spin–orbit coupling or phonons, as the bare bands' conductivity masses, averaged over each edge's carriers at 300 K", "program": "The DFT code and BoltzTraP2 26.3.1"}, "notes": ["A carrier's mass is the harmonic mean over directions.", "The distance to the next band is the least at one k-point, among the states within 0.1 eV of the edge.", "A density-of-states mass is that of one band with both spins which would hold as many carriers.", "The moments are held in their order, which a real crystal may have lost at 300 K. Another order, even of nearly the same energy, can halve or double a heavy mass.", "These masses can depend strongly on the U, and with the same U two codes differed by a quarter in one of our tests. Real carriers in such a crystal may hop as small polarons, which are left out.", "Coordinates of k are in the reciprocal axes of the conventional cell.", "The remaining notes are on the crystal's structure and ground state.", "In our tests on oxides of divalent Mn or Ni, the gap in r²SCAN with a U was mostly too narrow, by up to 1.8 eV.", "r²SCAN+U can choose the wrong magnetic order, or give one to a crystal that really has none."], "caution": "Some of these results are doubtful; see the notes after them.", "structure": {"cell": {"a": 5.866, "c": 29.668}, "sites": [["Ni", "3a", 0, 0, 0], ["Ni", "3b", 0, 0, 0.5], ["Ni", "6c", 0, 0, 0.2444], ["Ni", "6c", 0, 0, 0.3225], ["Ni", "9d", 0.5, 0, 0.5], ["Ni", "18h", 0.1666, 0.8334, 0.0827], ["O", "6c", 0, 0, 0.1241], ["O", "6c", 0, 0, 0.3824], ["O", "18h", 0.1677, 0.8323, 0.9566], ["O", "18h", 0.1668, 0.8332, 0.2071]], "relaxed_in": "r²SCAN+U (U = 2.4 eV on Ni)", "starting_structure": "a calculated one from the Materials Project"}, "values": {"electron_mass_mₑ": 3.4, "electron_masses_by_direction_mₑ": {"in the ab plane": 2.8, "along c": 6.1}, "electron_density_of_states_mass_mₑ": 1.8, "effective_density_of_conduction_states_at_300_K_per_cm3": 6.1e+19, "conduction_bottom_at": "zone-boundary point k = (0, 0, 1.5)", "distance_to_the_next_conduction_band_of_its_spin_eV": 0.06, "distance_to_the_conduction_bottom_of_the_other_spin_eV": 2.47, "hole_mass_mₑ": 1.4, "hole_masses_by_direction_mₑ": {"in the ab plane": 1.3, "along c": 1.9}, "hole_density_of_states_mass_mₑ": 1.8, "effective_density_of_valence_states_at_300_K_per_cm3": 6.1e+19, "valence_top_at": "zone-boundary point k = (0, 0, 1.5)", "distance_to_the_next_valence_band_of_its_spin_eV": 0.0, "distance_to_the_valence_top_of_the_other_spin_eV": 0.73}, "ground_state": {"method": "r²SCAN+U", "program": "dft", "energy_above_hull_meV_per_atom": 89, "magnetic_order": "ferrimagnetic"}, "notes_on_the_results": {"notes": ["Two bands of one spin meet at the valence top, to within 5 meV.", "The gap of these bands, 0.38 eV, is well under HSE06's, 1.67, but HSE06 can overstate the gaps of such compounds, so either may be the nearer.", "The real crystal may be a metal, without these band edges.", "The remaining notes are on the crystal's structure and ground state.", "Another structure of this formula, one from the Materials Project in space group Im-3m, lies 59 meV per atom below the crystal."], "on_the_method": {"known_error": "We have no test on magnets or on bands as narrow as its electrons', whose masses depend strongly on the functional and the U, and whose real carriers often hop as small polarons."}}, "run_times": {"this_property": ["r²SCAN+U single point with band energies, 7 runs (31 atoms, 196 k-points, spin-polarised): from 54 s (bands at 28 k-points) to 2.5 min (bands at 160 k-points) on 16 vCPUs (Intel Xeon), summing to 12 min.", "BoltzTraP2, band interpolation and Boltzmann transport (31 atoms, 6 bands, 295 irreducible k-points): 7 s on 4 vCPUs (AMD EPYC).", "Together these used 3.3 vCPU-hours."]}}